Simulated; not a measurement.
{"material": "amorphous SiO₂/largely crystalline HfO₂ with an oxide layer of 50% B and 50% Mo", "family": "dipole layers between amorphous silica and largely crystalline hafnia", "design": {"dopant": "Mo", "codopant": "B", "share": 50}, "added_cations_1e14_per_cm2": {"B": 3.63, "Mo": 3.63}, "method": "Learned potentials made this structure. NEP89 quenched the two films, and PET-MAD relaxed them, and then, with every mass set to 25 u, melted the middle of the stack at 5000 K, held it at 3200 K for 4.5 ps, cooled it to 1400 K in 9 ps and then to 100 K, and relaxed it. r²SCAN at 500 eV (PAW, Γ point, dipole correction) then relaxed it for up to 12 steps, towards 0.12 eV/Å. Atoms tagged 0 stayed where the potentials put them, and those tagged 2 moved as one body. The undoped stacks' and crystalline oxides' values were calculated beforehand in the DFT code, with the same PAW files. A threshold shift is the vacuum step of a blank, which is the same stack with a layer of HfO₂, less this stack's.", "check_against_measurements": "This method missed its check: for six elements, differences between mean shifts were 0.32 V off, where 0.25 was allowed and predicting no change gives 0.44. That supports a large change's direction, and not its size. The other quantities are unchecked. No measured shift was compared for B. No measured shift was compared for Mo.", "limits": "There is no silicon channel, gate metal or fixed charge, and the layer was put at the interface by hand. The potentials have no explicit long-range electrostatics. PET-MAD's energies favour large dipoles more than r²SCAN's do, so it probably exaggerates differences between layers. The slab's free faces can set its gap. The melt's height is fixed by an assumed volume for each oxide, which the added thickness mostly repeats.", "note": "This is one small glass. Its step scatters from glass to glass by 0.6 to 1.2 V, depending on the layer, so only the mean of many is a prediction. A state's shares are as the DFT code divides it among the atoms, and another division would give other shares.", "zero_of_the_shifts": "The blank only adds HfO₂ to HfO₂, which should shift nothing, yet its vacuum step lies 0.26 ± 0.05 V from that of the stack with no layer, for an unknown cause. So the zero of these shifts is unsure by about that much, and those from the blank were mostly more negative than the measured ones. This layer's mean shift is negative from the blank and positive from the stack with no layer, so the calculation doesn't show which way it moves a threshold.", "threshold_shift_of_all_cells_V": {"mean": -0.224, "standard_error": 0.072, "cells": 122, "mean_from_the_stack_with_no_layer": 0.048}, "r2SCAN": {"vacuum_step_hafnia_less_silica_eV": -2.087, "slab_gap_eV": 2.229, "highest_filled_state_shares": {"Si": 0.05, "O": 0.95, "Hf": 0.0, "B": 0.0, "Mo": 0.0}, "lowest_empty_state_shares": {"Si": 0.01, "O": 0.39, "Hf": 0.01, "B": 0.02, "Mo": 0.57}, "threshold_shift_V": 0.694, "largest_force_left_eV_per_angstrom": 0.083, "dopants": {"B": {"effective_coordination_number": 2.92, "oxygen_bond_angstrom": 1.365, "share_of_its_oxygens_on_Si": 0.0, "share_of_its_oxygens_on_Hf": 0.64}, "Mo": {"effective_coordination_number": 3.76, "oxygen_bond_angstrom": 1.777, "share_of_its_oxygens_on_Si": 0.18, "share_of_its_oxygens_on_Hf": 0.41}}, "Si_O_Si_bridges": 47, "oxygens_on_one_Si": 3, "O_O_bonds": 0}, "structure_from_the_learned_potentials": {"cell_angstrom": [10.5, 10.5, 30.0], "elements": "Si O O O O O O O O O Si Si O Si O O O O O Si O O Si Si Si O O Si O O O O O Si Si Si Si O O O Si O Si O O Si O Si O O O O O O O Si Si O O Si O Si Si O O Si O O O O O Si Hf Hf O Hf Hf O O O Hf O Hf O O O O O O O O O O O Hf Hf O O O O O O O O O O O Hf O O O Hf O Hf Hf O Hf O O Hf O Hf Hf O O Hf O O Hf O O Hf Hf O Hf O O O Hf O Hf O O Hf O O O O B Mo O O O Mo O B O O O O B O O Mo B O O Mo O O", "tags": "01001000000011111010000110011010001111010101011010101011001001100001111011121212221222222221112211222112122112121211121212221112211121211112122111111111111111111111111111", "positions_angstrom": [[1.001, 0.464, 6.376], [0.638, 9.497, 10.32], [0.733, 9.462, 5.749], [10.414, 1.648, 6.034], [1.52, 5.93, 12.276], [9.079, 9.995, 8.713], [3.467, 5.588, 7.588], [7.79, 6.24, 5.388], [2.524, 7.428, 5.762], [0.857, 7.606, 7.7], [3.625, 1.691, 6.839], [9.263, 5.832, 5.97], [7.012, 4.44, 16.541], [4.194, 9.565, 11.716], [6.729, 1.708, 12.641], [7.46, 4.067, 12.28], [7.128, 6.616, 11.794], [1.061, 4.887, 7.937], [8.198, 6.069, 15.284], [0.24, 6.236, 8.33], [2.949, 3.075, 7.326], [9.174, 3.035, 8.067], [0.988, 7.881, 6.098], [7.99, 5.316, 11.429], [3.498, 2.809, 10.761], [4.939, 6.402, 5.439], [7.831, 2.153, 6.01], [0.445, 2.051, 11.417], [0.359, 6.251, 9.932], [4.55, 7.909, 7.52], [4.747, 1.987, 10.077], [6.599, 3.22, 8.067], [0.977, 0.293, 7.981], [2.572, 4.368, 8.2], [7.916, 2.541, 11.893], [0.01, 0.065, 9.252], [0.351, 5.297, 11.24], [7.371, 8.986, 10.564], [10.41, 6.859, 5.378], [5.23, 8.384, 12.122], [3.802, 6.824, 6.555], [7.734, 2.35, 10.278], [9.294, 2.764, 6.444], [8.043, 4.844, 9.84], [5.089, 1.95, 6.172], [6.347, 7.819, 11.091], [3.085, 4.068, 9.751], [7.906, 3.385, 9.044], [2.173, 1.967, 11.04], [3.947, 0.714, 8.073], [4.506, 0.376, 12.57], [9.305, 6.053, 7.594], [10.35, 1.455, 10.01], [6.349, 5.993, 7.55], [0.549, 3.745, 11.115], [5.14, 1.82, 12.928], [7.565, 9.588, 9.043], [6.233, 4.165, 5.613], [0.395, 8.599, 12.846], [6.339, 5.727, 5.943], [6.504, 0.295, 8.818], [4.972, 0.604, 9.279], [1.143, 9.738, 11.84], [2.498, 0.951, 5.928], [7.126, 8.416, 8.024], [6.422, 2.822, 6.48], [9.533, 4.225, 5.718], [9.475, 5.702, 11.972], [5.606, 7.16, 9.813], [4.282, 3.036, 12.236], [4.462, 9.847, 10.155], [5.906, 7.376, 8.255], [1.686, 3.264, 20.371], [8.83, 2.934, 20.505], [2.703, 10.383, 14.696], [8.778, 7.114, 24.194], [5.297, 8.068, 20.482], [1.774, 8.369, 22.609], [3.489, 9.603, 20.869], [1.777, 0.394, 22.804], [3.527, 9.781, 23.093], [5.277, 8.369, 22.611], [7.058, 5.54, 19.372], [0.03, 5.965, 24.617], [3.527, 3.158, 24.564], [8.777, 5.642, 22.807], [0.027, 8.404, 24.566], [5.275, 3.118, 22.608], [7.023, 3.157, 24.563], [7.026, 8.407, 24.569], [3.528, 0.718, 24.618], [0.003, 9.514, 20.988], [3.557, 3.833, 20.934], [8.676, 6.712, 18.902], [3.527, 4.53, 23.093], [0.027, 9.779, 23.095], [5.011, 9.403, 15.88], [7.101, 4.312, 21.025], [0.028, 3.156, 24.562], [7.026, 0.717, 24.622], [1.777, 3.119, 22.608], [8.739, 9.617, 19.068], [3.083, 3.61, 17.846], [3.528, 5.967, 24.62], [3.538, 7.081, 20.564], [8.776, 8.369, 22.611], [5.279, 0.393, 22.803], [10.43, 0.331, 19.316], [8.708, 1.615, 18.816], [5.276, 5.644, 22.804], [3.011, 8.699, 17.427], [7.026, 9.78, 23.097], [3.415, 1.058, 17.093], [1.778, 7.114, 24.191], [5.373, 2.976, 20.472], [7.123, 1.763, 20.735], [6.955, 0.334, 19.316], [8.776, 0.393, 22.808], [9.969, 5.372, 16.772], [5.278, 1.864, 24.191], [8.594, 4.146, 18.793], [8.777, 1.865, 24.193], [5.276, 7.114, 24.193], [7.025, 5.968, 24.617], [0.112, 6.978, 20.434], [3.513, 10.476, 19.021], [10.484, 1.788, 20.687], [0.028, 0.717, 24.618], [1.778, 1.866, 24.191], [10.448, 4.351, 20.838], [2.192, 1.476, 19.484], [1.814, 7.988, 20.645], [7.026, 4.53, 23.093], [3.488, 5.949, 17.449], [0.028, 4.53, 23.092], [4.975, 1.216, 19.601], [6.937, 9.533, 20.92], [5.937, 3.897, 18.849], [8.816, 8.112, 20.46], [1.78, 5.644, 22.801], [10.461, 5.64, 18.705], [3.523, 8.408, 24.563], [8.776, 3.119, 22.609], [4.706, 7.464, 17.142], [8.885, 2.525, 16.217], [2.658, 9.147, 11.966], [6.644, 1.508, 17.418], [0.734, 0.664, 12.394], [1.787, 8.357, 17.94], [4.079, 0.358, 15.517], [1.463, 2.864, 15.676], [0.569, 3.384, 18.352], [1.989, 5.164, 19.196], [1.106, 7.115, 13.602], [9.441, 2.265, 12.276], [7.038, 5.684, 15.913], [5.99, 6.52, 15.966], [2.486, 7.425, 14.496], [5.632, 6.826, 18.763], [1.008, 7.298, 17.852], [9.483, 5.899, 15.673], [0.68, 0.838, 17.44], [7.036, 6.992, 20.845], [7.747, 2.911, 17.372], [2.904, 4.957, 18.146], [5.313, 9.328, 18.766], [10.4, 6.428, 14.703], [1.656, 2.388, 17.273], [1.528, 9.312, 19.005], [4.93, 1.739, 14.582]]}, "structure_after_r2SCAN": {"cell_angstrom": [10.5, 10.5, 30.0], "elements": "Si O O O O O O O O O Si Si O Si O O O O O Si O O Si Si Si O O Si O O O O O Si Si Si Si O O O Si O Si O O Si O Si O O O O O O O Si Si O O Si O Si Si O O Si O O O O O Si Hf Hf O Hf Hf O O O Hf O Hf O O O O O O O O O O O Hf Hf O O O O O O O O O O O Hf O O O Hf O Hf Hf O Hf O O Hf O Hf Hf O O Hf O O Hf O O Hf Hf O Hf O O O Hf O Hf O O Hf O O O O B Mo O O O Mo O B O O O O B O O Mo B O O Mo O O", "tags": "01001000000011111010000110011010001111010101011010101011001001100001111011121212221222222221112211222112122112121211121212221112211121211112122111111111111111111111111111", "positions_angstrom": [[1.001, 0.464, 6.376], [0.672, 9.508, 10.306], [0.733, 9.462, 5.749], [10.414, 1.648, 6.034], [1.482, 5.919, 12.322], [9.079, 9.995, 8.713], [3.467, 5.588, 7.588], [7.79, 6.24, 5.388], [2.524, 7.428, 5.762], [0.857, 7.606, 7.7], [3.625, 1.691, 6.839], [9.263, 5.832, 5.97], [6.856, 5.304, 16.695], [4.21, 9.652, 11.784], [6.677, 1.777, 12.676], [7.47, 4.098, 12.286], [7.1, 6.633, 11.789], [1.061, 4.887, 7.937], [8.046, 6.896, 15.41], [0.24, 6.236, 8.33], [2.949, 3.075, 7.326], [9.174, 3.035, 8.067], [0.988, 7.881, 6.098], [7.974, 5.343, 11.416], [3.476, 2.838, 10.732], [4.939, 6.402, 5.439], [7.831, 2.153, 6.01], [0.421, 2.055, 11.413], [0.364, 6.256, 9.936], [4.55, 7.909, 7.52], [4.737, 2.032, 10.055], [6.599, 3.22, 8.067], [0.977, 0.293, 7.981], [2.572, 4.368, 8.2], [7.893, 2.564, 11.905], [0.01, 0.066, 9.246], [0.334, 5.305, 11.247], [7.372, 9.0, 10.567], [10.41, 6.859, 5.378], [5.246, 8.456, 12.155], [3.802, 6.824, 6.555], [7.714, 2.365, 10.291], [9.294, 2.764, 6.444], [8.04, 4.849, 9.839], [5.089, 1.95, 6.172], [6.33, 7.856, 11.102], [3.06, 4.101, 9.75], [7.906, 3.385, 9.044], [2.157, 1.988, 11.021], [3.947, 0.714, 8.073], [4.467, 0.462, 12.679], [9.305, 6.053, 7.594], [10.329, 1.45, 10.011], [6.349, 5.993, 7.55], [0.503, 3.749, 11.133], [5.087, 1.937, 12.934], [7.565, 9.588, 9.043], [6.233, 4.165, 5.613], [0.369, 8.605, 12.781], [6.339, 5.727, 5.943], [6.504, 0.295, 8.818], [4.978, 0.637, 9.279], [1.153, 9.763, 11.828], [2.498, 0.951, 5.928], [7.126, 8.416, 8.024], [6.422, 2.822, 6.48], [9.533, 4.225, 5.718], [9.457, 5.744, 11.962], [5.591, 7.202, 9.819], [4.245, 3.121, 12.189], [4.472, 9.932, 10.226], [5.906, 7.376, 8.255], [1.42, 4.28, 20.527], [8.568, 4.018, 20.687], [2.46, 10.952, 14.843], [8.517, 8.205, 24.369], [5.014, 9.188, 20.636], [1.513, 9.459, 22.784], [3.24, 10.674, 21.056], [1.516, 1.485, 22.979], [3.266, 10.871, 23.268], [5.016, 9.459, 22.786], [6.76, 6.644, 19.511], [-0.231, 7.055, 24.792], [3.266, 4.248, 24.739], [8.516, 6.733, 22.983], [-0.234, 9.495, 24.741], [5.014, 4.209, 22.783], [6.762, 4.247, 24.739], [6.765, 9.498, 24.744], [3.267, 1.808, 24.793], [-0.211, 10.585, 21.155], [3.258, 4.89, 21.14], [8.441, 7.774, 19.101], [3.266, 5.62, 23.268], [-0.234, 10.87, 23.271], [4.788, 10.057, 16.038], [6.858, 5.424, 21.182], [-0.233, 4.247, 24.737], [6.765, 1.808, 24.798], [1.516, 4.21, 22.783], [8.489, 10.698, 19.283], [2.801, 4.43, 18.218], [3.267, 7.058, 24.795], [3.282, 8.157, 20.688], [8.515, 9.46, 22.786], [5.018, 1.484, 22.979], [10.227, 1.401, 19.531], [8.532, 2.681, 19.008], [5.015, 6.734, 22.98], [2.839, 9.541, 17.609], [6.766, 10.87, 23.273], [3.163, 1.872, 17.175], [1.518, 8.205, 24.366], [5.09, 4.132, 20.639], [6.845, 2.887, 20.872], [6.698, 1.409, 19.524], [8.515, 1.483, 22.984], [9.779, 6.368, 16.992], [5.017, 2.955, 24.366], [8.269, 5.178, 18.951], [8.516, 2.956, 24.368], [5.016, 8.205, 24.369], [6.764, 7.058, 24.793], [-0.142, 8.056, 20.652], [3.312, 11.562, 19.196], [10.22, 2.86, 20.92], [-0.233, 1.808, 24.793], [1.517, 2.957, 24.366], [10.19, 5.426, 20.964], [1.828, 2.426, 19.656], [1.558, 9.078, 20.816], [6.765, 5.621, 23.268], [3.188, 6.696, 17.514], [-0.233, 5.621, 23.267], [4.65, 2.405, 19.764], [6.711, 10.63, 21.138], [5.456, 5.196, 19.07], [8.55, 9.186, 20.639], [1.519, 6.735, 22.976], [10.206, 6.696, 18.928], [3.262, 9.498, 24.738], [8.515, 4.209, 22.784], [4.396, 8.173, 17.134], [8.761, 3.4, 16.331], [2.673, 9.217, 12.022], [6.461, 2.536, 17.619], [0.732, 0.679, 12.396], [1.602, 9.328, 18.136], [3.809, 0.979, 15.673], [1.272, 3.858, 15.879], [0.265, 4.329, 18.503], [1.72, 6.131, 19.358], [1.014, 7.138, 13.599], [9.412, 2.251, 12.285], [6.871, 6.524, 16.01], [5.778, 7.292, 16.013], [2.371, 7.529, 14.504], [5.37, 8.006, 18.808], [0.781, 8.293, 18.104], [9.322, 6.596, 15.784], [0.377, 1.796, 17.575], [6.729, 8.095, 20.97], [7.67, 3.838, 17.511], [2.624, 5.807, 18.345], [5.129, 10.551, 19.059], [10.231, 6.56, 14.694], [1.37, 3.316, 17.464], [1.345, 10.352, 19.128], [4.782, 2.107, 14.576]]}, "run_times": ["melt and quench of 2 cells with the learned potential PET-MAD, 64 runs (170 atoms): 2,168 to 5,358 s each on 4 vCPUs (AMD EPYC, Intel Xeon).", "r²SCAN relaxation, 128 runs (170 atoms): 112 to 1,341 s each on 16 vCPUs (AMD EPYC, Intel Xeon).", "HSE06 single point, 4 runs (170 atoms): 652 to 922 s each on 16 vCPUs (AMD EPYC, Intel Xeon)."]}